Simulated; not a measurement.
{"formula": "Tb(HCO2)3", "space_group": "R3m", "property": "infrared spectrum", "method": {"name": "r²SCAN, from the harmonic vibrations at Γ and the Born charges", "program": "our DFT code", "known_error": "In our tests of r²SCAN on 200 measured infrared and Raman lines of 41 crystals, half of the frequencies were within 1.6% and nine in ten within 7%, soft ones worst, but no intensity was compared with a measurement; none of those tests used our PAW files with 4f in the core."}, "notes": ["By symmetry, the optical modes are 8A1 + 12E, seen in both Raman and infrared spectra; and 4A2, seen in neither.", "Only a few kinds of bond are examined in naming a mode's motion, so it may also stretch others.", "The lines are at their harmonic, transverse frequencies. Stability away from Γ wasn't calculated. Intensities are areas, averaged over directions and for a mole of the formula as it's written. A relative one has the largest as 100, and is null where symmetry forbids the line. Brackets give the direction of the field that is absorbed. Only the main shares of the kinetic energy are given.", "Harmonic stretches of bonds to H lie several per cent above the real ones.", "The remaining notes are on the crystal's structure and ground state.", "Tb is calculated as trivalent, with its 4f electrons held in the core, so their moment and levels are left out. Its PAW file is pslibrary's, regenerated with an added f projector that was set by agreement with VASP.", "Tb's filled 4f level can really lie above the anions' bands, and narrow the gap greatly.", "The gap in r²SCAN is usually too narrow, unless a real 4f level lies inside it."], "values": {"infrared_active_lines": 20, "strongest_line_cm-1": 1600, "its_intensity_km_per_mol": 3896, "total_intensity_km_per_mol": 7095, "highest_polar_longitudinal_frequency_cm-1": 3065, "lines": [{"frequency_cm-1": 142, "symmetry": "A2", "relative_intensity": null, "raman_active": false, "kinetic_energy": "O 93%", "motion": "turns HCO₂ groups"}, {"frequency_cm-1": 146, "symmetry": "E (⊥ c)", "relative_intensity": 2, "raman_active": true, "kinetic_energy": "O 54%, C 25%, Tb 18%", "motion": "shifts HCO₂ groups"}, {"frequency_cm-1": 158, "symmetry": "A1 (∥ c)", "relative_intensity": 5, "raman_active": true, "kinetic_energy": "Tb 45%, O 37%, C 16%", "motion": "stretches Tb–O"}, {"frequency_cm-1": 178, "symmetry": "E (⊥ c)", "relative_intensity": 0, "raman_active": true, "kinetic_energy": "O 44%, C 30%, H 22%", "motion": "turns HCO₂ groups"}, {"frequency_cm-1": 208, "symmetry": "E (⊥ c)", "relative_intensity": 2, "raman_active": true, "kinetic_energy": "O 72%, C 21%", "motion": "shifts HCO₂ groups"}, {"frequency_cm-1": 232, "symmetry": "E (⊥ c)", "relative_intensity": 20, "raman_active": true, "kinetic_energy": "O 53%, C 19%, Tb 19%", "motion": "stretches Tb–O"}, {"frequency_cm-1": 243, "symmetry": "A2", "relative_intensity": null, "raman_active": false, "kinetic_energy": "O 66%, C 29%", "motion": "shifts HCO₂ groups"}, {"frequency_cm-1": 266, "symmetry": "E (⊥ c)", "relative_intensity": 0, "raman_active": true, "kinetic_energy": "O 84%", "motion": "turns HCO₂ groups"}, {"frequency_cm-1": 275, "symmetry": "A1 (∥ c)", "relative_intensity": 0, "raman_active": true, "kinetic_energy": "O 85%", "motion": "shifts HCO₂ groups"}, {"frequency_cm-1": 291, "symmetry": "A2", "relative_intensity": null, "raman_active": false, "kinetic_energy": "O 36%, H 34%, C 30%", "motion": "turns HCO₂ groups"}, {"frequency_cm-1": 312, "symmetry": "A1 (∥ c)", "relative_intensity": 0, "raman_active": true, "kinetic_energy": "O 78%, C 15%", "motion": "turns HCO₂ groups"}, {"frequency_cm-1": 324, "symmetry": "E (⊥ c)", "relative_intensity": 0, "raman_active": true, "kinetic_energy": "O 90%", "motion": "turns HCO₂ groups"}, {"frequency_cm-1": 785, "symmetry": "E (⊥ c)", "relative_intensity": 0, "raman_active": true, "kinetic_energy": "O 75%, C 23%", "motion": "bends HCO₂ groups"}, {"frequency_cm-1": 787, "symmetry": "A1 (∥ c)", "relative_intensity": 6, "raman_active": true, "kinetic_energy": "O 73%, C 25%", "motion": "bends HCO₂ groups"}, {"frequency_cm-1": 1099, "symmetry": "A2", "relative_intensity": null, "raman_active": false, "kinetic_energy": "H 60%, C 35%", "motion": "bends HCO₂ groups"}, {"frequency_cm-1": 1111, "symmetry": "E (⊥ c)", "relative_intensity": 0, "raman_active": true, "kinetic_energy": "H 61%, C 34%", "motion": "bends HCO₂ groups"}, {"frequency_cm-1": 1381, "symmetry": "E (⊥ c)", "relative_intensity": 2, "raman_active": true, "kinetic_energy": "O 56%, C 40%", "motion": "stretches C–O symmetrically"}, {"frequency_cm-1": 1387, "symmetry": "A1 (∥ c)", "relative_intensity": 11, "raman_active": true, "kinetic_energy": "O 58%, C 38%", "motion": "stretches C–O symmetrically"}, {"frequency_cm-1": 1436, "symmetry": "A1 (∥ c)", "relative_intensity": 4, "raman_active": true, "kinetic_energy": "H 67%, O 22%", "motion": "bends HCO₂ groups"}, {"frequency_cm-1": 1460, "symmetry": "E (⊥ c)", "relative_intensity": 19, "raman_active": true, "kinetic_energy": "H 81%, O 15%", "motion": "bends HCO₂ groups"}, {"frequency_cm-1": 1598, "symmetry": "A1 (∥ c)", "relative_intensity": 7, "raman_active": true, "kinetic_energy": "C 58%, H 27%, O 15%", "motion": "stretches C–O antisymmetrically"}, {"frequency_cm-1": 1600, "symmetry": "E (⊥ c)", "relative_intensity": 100, "raman_active": true, "kinetic_energy": "C 67%, O 20%", "motion": "stretches C–O antisymmetrically"}, {"frequency_cm-1": 3063, "symmetry": "A1 (∥ c)", "relative_intensity": 1, "raman_active": true, "kinetic_energy": "H 92%", "motion": "stretches C–H"}, {"frequency_cm-1": 3065, "symmetry": "E (⊥ c)", "relative_intensity": 0, "raman_active": true, "kinetic_energy": "H 92%", "motion": "stretches C–H"}]}, "structure": {"cell": {"a": 10.377, "c": 3.968}, "sites": [["Tb", "3a", 0, 0, 0], ["H", "9b", 0.1614, 0.8386, 0.4752], ["C", "9b", 0.1797, 0.8203, 0.212], ["O", "9b", 0.1317, 0.8683, 0.9836], ["O", "9b", 0.2493, 0.7507, 0.1608]], "relaxed_in": "r²SCAN", "starting_structure": "a calculated one from the Materials Project"}, "ground_state": {"method": "r²SCAN", "program": "our DFT code", "energy_above_hull_meV_per_atom": 128, "magnetic_order_without_4f_moments": "none"}, "notes_on_the_results": {"notes": ["The Born charges, as means over directions and each element's atoms, are 4.11 for Tb, 0.14 for H, 1.55 for C and −1.53 for O. A line's dipole needn't follow from the mean Born charges, since their principal values run from 0.35 to 3.37 for C and from −2.82 to −0.62 for O."]}, "run_times": {"this_property": ["Our DFT code, r²SCAN DFPT Γ-point phonons, permittivity and Born charges with their ground state (13 atoms, 112 k-points): 75 s on 16 vCPUs (AMD EPYC)."]}}